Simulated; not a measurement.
{"formula": "LaGa2Al2", "space_group": "I4/mmm", "property": "surface energy and work function", "of": {"face": "(0 0 1)", "termination": "half a plane of La, with Ga at 1.27 Å beneath it as cut"}, "method": {"name": "r²SCAN on a slab", "program": "dft", "known_error": "In our r²SCAN tests, work functions were 0.2 eV too low on average and up to 0.7 (37 faces of 16 crystals), and five elements' mean surface energies within 21% of measurement; compounds' are untested."}, "notes": ["The surface stress is rough: in our test on one face of a metal, it went from 0.8 to 1.9 N/m with the mesh and the thickness.", "The cut leaves half of one plane on each side, and a face that ends in a whole plane can have very different values.", "The cut breaks 22.0 La–Al (3.51 Å), 22.0 La–Ga (3.27 Å) and 5.5 Ga–Ga (2.54 Å) bonds per nm², for the two new faces together.", "The slab is bare and stoichiometric. A learned potential (PET-OMat) chose its cut and starting positions, from which r²SCAN relaxed it. A reconstruction may have been missed, and no other thickness was tried."], "structure": {"cell": {"a": 4.265, "c": 11.145}, "sites": [["La", "2a", 0, 0, 0], ["Ga", "4e", 0, 0, 0.386], ["Al", "4d", 0, 0.5, 0.25]], "relaxed_in": "r²SCAN", "starting_structure": "a calculated one from the Materials Project", "slab": {"atoms": 30, "thickness_A": 16.7, "surface_cell": {"a": 4.26, "b": 8.53, "gamma": 90.0}}}, "values": {"surface_energy_J_per_m2": 1.04, "work_function_eV": 2.64, "tensile_surface_stress_averaged_over_directions_N_per_m": 0.5, "outer_atoms_move_out_from_slab_middle_A": {"La": -0.38}}, "ground_state": {"method": "r²SCAN", "program": "dft", "energy_above_hull_meV_per_atom": 0, "magnetic_order": "none"}, "run_times": {"this_property": ["The learned potential PET-OMat, first guess at the structure, which DFT may not use (5 atoms): 9 s on 4 vCPUs (AMD EPYC).", "The learned potential PET-OMat, screening and relaxations of candidate slabs, 3 runs (at most 112 atoms): from 31 s (1 face) to 1.9 min (12 faces) on 16 vCPUs, summing to 2.9 min.", "r²SCAN relaxation in a fixed cell (30 atoms, 36 k-points, cell with vacuum, 5 steps): 46 s on 16 vCPUs (Intel Xeon).", "r²SCAN single point (30 atoms, 81 k-points, cell with vacuum): 39 s on 16 vCPUs (AMD EPYC).", "r²SCAN single point (5 atoms, 2,025 k-points): 36 s on 4 vCPUs (Intel Xeon 6975P-C).", "r²SCAN relaxation in a fixed cell, 3 runs (cell with vacuum): from 31 s (20 atoms, 81 k-points, 5 steps) to 67 s (40 atoms, 36 k-points, 7 steps) on 16 vCPUs (AMD EPYC), summing to 2.2 min.", "r²SCAN single point, 5 runs: from 23 s (10 atoms, 1,105 k-points) to 46 s (40 atoms, 65 k-points, cell with vacuum) on 16 vCPUs (AMD EPYC), summing to 2.8 min.", "r²SCAN single point (5 atoms, 2,873 k-points): 34 s on 4 vCPUs (AMD EPYC).", "Together these used 2.6 vCPU-hours.", "These runs were for 4 cuts of its faces together."]}}